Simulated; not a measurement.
{"formula": "Na3Mn2CrS6", "space_group": "C2/m", "property": "refractive index and optical absorption", "method": {"name": "r²SCAN by independent particles, moved to HSE06's gap, without excitons, local fields, phonons or spin–orbit coupling", "program": "dft", "known_error": "We have no test on magnets, and in our tests on 54 other crystals with direct gaps over 1.2 eV, it missed the refractive index measured below the gap by 3% on average."}, "notes": ["HSE06 can open a false gap in a magnetic chalcogenide, pnictide or intermetallic compound of V, Cr, Fe, Co or Ni that is really a metal, or make a real gap far too wide: in one of our tests three times the measured one.", "The onsets share the error of HSE06's gap. In our tests on 44 magnetic insulators of 3d metals, HSE06 missed the measured gap, mostly an edge of absorption, by 0.7 eV on average, and was usually too wide.", "The remaining notes are on the crystal's structure and ground state.", "r²SCAN can choose the wrong magnetic order, or give one to a crystal that really has none."], "caution": "Some of these results are doubtful; see the notes after them.", "values": {"refractive_index_at_long_wavelengths": 2.94, "electronic_permittivity": 8.63, "refractive_index_at_589_nm": 3.12, "refractive_index_at_589_nm_by_polarisation": {"at 17° from c": 2.47, "at 40° from a": 3.02, "at 16° from b": 3.75}, "birefringence_at_long_wavelengths": 0.807, "birefringence_at_589_nm": 1.279, "abbe_number": null, "onset_of_direct_absorption_at_1_per_μm_eV": 1.08, "onset_above_band_gap_eV": 0.18, "onset_of_direct_absorption_at_10_per_μm_eV": 1.23, "direct_absorption_at_589_nm_per_μm": 5.9, "efficiency_of_an_ideal_solar_cell_0.5_μm_thick_by_direct_absorption_percent": 24.7}, "structure": {"cell": {"a": 6.409, "b": 10.521, "c": 6.881, "beta": 109.4}, "sites": [["Na", "2a", 0, 0, 0], ["Na", "4g", 0, 0.3322, 0], ["Mn", "4h", 0, 0.1696, 0.5], ["Cr", "2d", 0, 0.5, 0.5], ["S", "4i", 0.2306, 0, 0.6911], ["S", "8j", 0.2186, 0.3329, 0.7103]], "relaxed_in": "r²SCAN", "starting_structure": "a calculated one from the Alexandria database"}, "ground_state": {"method": "r²SCAN", "program": "dft", "energy_above_hull_meV_per_atom": 22, "magnetic_order": "antiferromagnetic"}, "notes_on_the_results": {"notes": ["Every transition is moved up by 0.67 eV, which makes the least direct gap 1.08 eV, as in HSE06. The band gap in HSE06 is 0.89 eV, and without phonons nothing is absorbed between the two.", "The transition across r²SCAN's least direct gap is weak: its Kane energy 2|p|²/m is 0.15 eV, as a mean over polarisations. No transition at that point up to 3.0 eV higher has a mean Kane energy of 1 eV.", "The polarisations' onsets lie close together: their spread, from where one reaches 1 per μm to where all do, is 0.06 eV.", "Up to 8 eV, the mean ε₂, smoothed by 0.1 eV, has peaks of 5.8 at 1.3 eV, 5.5 at 2.9 eV and 7.2 at 4.8 eV.", "Light of 589 nm lies above the direct gap, so the index there is the real part of a complex one, which we haven't tested and which can change fast with the wavelength. The mean index rises by 0.1354 from 656 to 486 nm, for an Abbe number of 15.8, which doesn't count, since the crystal absorbs at or near those wavelengths.", "Sunlight (AM1.5G) offers 52.1 mA/cm² above the band gap of 0.89 eV, of which a film 500 nm thick on a mirror, with no reflection at its front, absorbs 44.6 by direct transitions. With only the radiative loss of a perfect absorber with that gap, a film's efficiency would be 24.7%. That is as uncertain as the absorption near the edge.", "The shift exceeds the gap that it corrects, so the strength of the absorption near the edge is uncertain. Where that absorption is strong, the index is uncertain too, even at long wavelengths. In a magnet one shift for all transitions is crude, and those within an ion's own shell, which colour many such crystals, are missing. Its magnetic order, with its orbitals, has less symmetry than the given structure, and so adds to any difference between polarisations. Domains, or warmth, would average that part out.", "The remaining notes are on the crystal's structure and ground state.", "In its magnetic order, a distortion strains the crystal by up to 0.4% and shifts atoms by up to 0.03 Å, which is averaged out in the structure that is given.", "Calculated moments can open a gap as narrow as this crystal's in one that is really a metal, as r²SCAN's do in TaSe₂, though a real gap may also be wider."]}, "run_times": {"this_property": ["HSE06 single point with band energies, 2 runs (24 atoms, 18 k-points, bands at 10 k-points, spin-polarised): 80 to 91 s each on 16 vCPUs (Intel Xeon).", "PBEsol+U single point, 6 runs (24 atoms, 8 k-points, spin-polarised): 7 to 19 s each on 4 vCPUs, summing to 68 s.", "PBEsol+U search for the lowest filling of the orbitals (24 atoms, 8 k-points, spin-polarised, light settings): 27 s on 4 vCPUs (Intel Xeon).", "r²SCAN single point with independent-particle optics (24 atoms, 256 k-points, 224 bands, k·p interpolation between the k-points, spin-polarised): 6.1 min on 16 vCPUs (Intel Xeon).", "r²SCAN single point with independent-particle optics (24 atoms, 256 k-points, 1 k-point for the optics, 59 empty bands, spin-polarised): 5.3 min on 16 vCPUs (Intel Xeon).", "Together these used 3.9 vCPU-hours."]}}